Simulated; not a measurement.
{"formula": "TlPbErCl6", "space_group": "P-31c", "property": "effective masses", "method": {"name": "r²SCAN+rVV10 without spin–orbit coupling or phonons, as the bare bands' conductivity masses, averaged over each edge's carriers at 300 K", "program": "Our DFT code and BoltzTraP2 26.3.1", "known_error": "Without spin–orbit coupling, masses in compounds of Tl, Pb, Bi, Po or At can be far off, and in our tests on two lead chalcogenides were about four times the measured ones or more."}, "notes": ["A carrier's mass is the harmonic mean over directions.", "The distance to the next band is the least at one k-point, among the states within 0.1 eV of the edge.", "Spin–orbit coupling on its heavy atoms can change the masses markedly.", "Real 4f levels, which are left out, can lie within the gap, and then take the place of a band edge.", "The remaining notes are on the crystal's structure and ground state.", "Er is calculated as trivalent, with its 4f electrons held in the core, so their moment and levels are left out. Its PAW file is pslibrary's, regenerated with an added f projector that was set by agreement with VASP.", "The gap in r²SCAN+rVV10 is usually too narrow, but the 4f levels that are left out, above all Pr's and Tb's, can really lie inside a wide gap, and make the real one narrower still.", "With spin–orbit coupling a gap in r²SCAN+rVV10 is usually too narrow, so it needn't be nearer the real one than the gap without.", "The ground state's values with spin–orbit coupling are our DFT code's without it, plus the changes that VASP finds in r²SCAN, since our DFT code can't add it with our PAW files that hold 4f electrons in the core."], "caution": "The crystal's structure or ground state is in some doubt; see the notes after the results.", "values": {"electron_mass_mₑ": 1.5, "electron_masses_by_direction_mₑ": {"in the ab plane": 1.2, "along c": 3.1}, "electron_density_of_states_mass_mₑ": 1.5, "effective_density_of_conduction_states_at_300_K_per_cm3": 4.4e+19, "conduction_bottom_at": "Γ", "distance_to_the_next_conduction_band_eV": 0.0, "hole_mass_mₑ": 1.4, "hole_masses_by_direction_mₑ": {"in the ab plane": 1.1, "along c": 2.5}, "hole_density_of_states_mass_mₑ": 1.4, "effective_density_of_valence_states_at_300_K_per_cm3": 4.1e+19, "valence_top_at": "Γ", "distance_to_the_next_valence_band_eV": 0.0}, "structure": {"cell": {"a": 7.254, "c": 12.656}, "sites": [["Tl", "2b", 0, 0, 0], ["Pb", "2c", "1/3", "2/3", 0.25], ["Er", "2d", "2/3", "1/3", 0.25], ["Cl", "12i", 0.0284, 0.3845, 0.6309]], "relaxed_in": "r²SCAN+rVV10", "starting_structure": "a calculated one from the Alexandria database"}, "ground_state": {"method": "r²SCAN+rVV10", "program": "our DFT code", "energy_above_hull_meV_per_atom": 48, "magnetic_order_without_4f_moments": "none"}, "notes_on_the_results": {"notes": ["The remaining notes are on the crystal's structure and ground state.", "The ground state's band edges weren't searched for again with spin–orbit coupling, so its gap with that may be too wide."]}, "run_times": {"this_property": ["Our DFT code, r²SCAN+rVV10 single point with band energies, 5 runs (18 atoms, 32 k-points): from 11 s (bands at 21 k-points) to 63 s (bands at 320 k-points) on 16 vCPUs (Intel Xeon), summing to 2.8 min.", "BoltzTraP2, band interpolation and Boltzmann transport (18 atoms, 8 bands, 99 irreducible k-points): 3 s on 4 vCPUs (AMD EPYC).", "Together these used 44 vCPU-minutes."]}}